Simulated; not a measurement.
{"formula": "SrLaMgRuO6", "space_group": "Pc", "property": "effective masses", "method": {"name": "r²SCAN without spin–orbit coupling or phonons, as the bare bands' conductivity masses, averaged over each edge's carriers at 300 K", "program": "The DFT code and BoltzTraP2 26.3.1", "known_error": "We have no test on magnets or on bands as narrow as its electrons' and holes', whose masses depend strongly on the functional, and whose real carriers often hop as small polarons."}, "notes": ["A carrier's mass is the harmonic mean over directions.", "The distance to the next band is the least at one k-point, among the states within 0.1 eV of the edge.", "The moments are held in their order, which a real crystal may have lost at 300 K. Another order, even of nearly the same energy, can halve or double a heavy mass.", "The remaining notes are on the crystal's structure and ground state.", "r²SCAN can choose the wrong magnetic order, or give one to a crystal that really has none."], "caution": "Some of these results are doubtful; see the notes after them.", "values": {"electron_mass_mₑ": 22, "electron_masses_by_direction_mₑ": {"along b": 19, "at 16° from a": 21, "at 16° from the normal to the ab plane": 28}, "electron_density_of_states_mass_mₑ": 18, "effective_density_of_conduction_states_at_300_K_per_cm3": 1.9e+21, "distance_to_the_next_conduction_band_of_its_spin_eV": 0.0, "hole_mass_mₑ": 10, "hole_masses_by_direction_mₑ": {"at 22° from the normal to the bc plane": 8.1, "along b": 8.9, "at 3° from [10−1]": 16}, "hole_density_of_states_mass_mₑ": 12, "effective_density_of_valence_states_at_300_K_per_cm3": 1.1e+21, "distance_to_the_next_valence_band_of_its_spin_eV": 0.0}, "structure": {"cell": {"a": 5.578, "b": 5.581, "c": 9.638, "beta": 125.26}, "sites": [["Sr", "2a", 0, 0.2258, 0], ["La", "2a", 0.4902, 0.2804, 0.5006], ["Mg", "2a", 0.7459, 0.2472, 0.2502], ["Ru", "2a", 0.2462, 0.2494, 0.75], ["O", "2a", 0.0103, 0.4689, 0.7818], ["O", "2a", 0.0745, 0.0278, 0.2865], ["O", "2a", 0.4304, 0.4816, 0.2159], ["O", "2a", 0.485, 0.0398, 0.713], ["O", "2a", 0.5471, 0.2641, 0.9928], ["O", "2a", 0.9294, 0.2413, 0.5064]], "relaxed_in": "r²SCAN", "starting_structure": "a calculated one from the Materials Project"}, "ground_state": {"method": "r²SCAN", "program": "dft", "energy_above_hull_meV_per_atom": 0, "magnetic_order": "antiferromagnetic"}, "notes_on_the_results": {"notes": ["The gap of these bands, 1.47 eV, is well under HSE06's, 2.74, so their edges may be other states than the real ones, or have other shapes.", "The magnetic cell is twice as large as the crystal's primitive cell. That folds the bands, so the next band can be the same one, brought from another wavevector.", "The remaining notes are on the crystal's structure and ground state.", "Without a U, the gap in r²SCAN of a compound with moments on an open d shell can be several times too narrow.", "The ground state leaves out spin–orbit coupling, which is strong on Ru, and can change or remove the moments, and with them the order and any gap."]}, "run_times": {"this_property": ["r²SCAN single point with band energies, 8 runs (40 atoms, 96 k-points, spin-polarised): from 50 s (bands at 2 k-points) to 6.2 min (bands at 242 k-points) on 16 vCPUs (AMD EPYC), summing to 26 min.", "BoltzTraP2, band interpolation and Boltzmann transport (40 atoms, 24 bands, 258 irreducible k-points): 10 s on 4 vCPUs (AMD EPYC).", "Together these used 6.9 vCPU-hours."]}}